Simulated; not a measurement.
{"material": "amorphous Hf₅₉Zr₃₄Si₇ oxide", "family": "amorphous high-κ oxides", "design": {"base": "Hf", "second": "Zr", "second_percent": 34, "third": "Si", "third_percent": 7, "fourth": null, "fourth_percent": 0, "nitrogen": 0}, "nominal_atomic_percent": {"Hf": 19.67, "O": 66.67, "Si": 2.33, "Zr": 11.33}, "method": "One cell of this glass, which learned potentials quenched from the melt and DFT then relaxed. One cell's values scatter about the glass's. Springs kept the hot anions from pairing. So fast a quench leaves more disorder than a real glass has, and the composition may really crystallise or unmix. VASP then calculated the cells in r²SCAN+rVV10 at one k-point, without spin. A cell counts as relaxed if no force is over 0.15 eV/Å. A learned potential proposes how the ions follow a strain or a field, and directions in which it slides are pinned. That can leave one cell's modulus a fifth too high. The moduli are Voigt's averages, an upper bound. Neighbours are counted within 1.32 times the cation's usual distance to its three nearest anions, and their means are over the cations. The mean bond length averages each kind of bond's median. The formation energy is from the elements' crystals and molecules, whose runs had their own cutoff and k-meshes, with no correction. The electrons' responses are plain r²SCAN's. The spectrum is of independent electrons on a finer mesh, with the empty bands raised by HSE06's shift. Tauc's line is fitted where α is 30,000 to 200,000 per cm, and no gap is given where it ends well below the cells' lowest transitions. The index is at 633 nm, from ε∞ in a finite field, with that spectrum's dispersion.", "check_against_measurements": {"summary": "Against measurements on dense films and bulk glasses of oxides and oxynitrides, this method's mean error, and its root-mean-square error in a change, were: density 1% low and 5% (45 cases); Young's modulus 18% low and 21% (29 cases); index 1% high and 3% (34 cases); dielectric constant κ 3% low and 37% (76 cases); Tauc gap 13% low and 23% (31 cases, and 1 with no value). Over amorphous materials of all sorts, they were 1% high and 2% for 50 bond lengths, and 1% high and 13% for 53 coordination numbers. No formation energy or thermal conductivity was compared.", "properties": {"density": {"bar": "met", "least_change_taken_as_resolved": "12%"}, "Young's modulus": {"bar": "missed, with an error in a change of 21% (23% among films), against a bar of 11% and 64% for predicting no change", "least_change_taken_as_resolved": "26%"}, "refractive index": {"bar": "missed, with an error in a change of 4.1% among films, against a bar of 3.5% and 19% for predicting no change", "least_change_taken_as_resolved": "7%"}, "dielectric constant κ": {"bar": "missed, with an error in a change of 37% (45% among films), against a bar of 15% and 90% for predicting no change", "least_change_taken_as_resolved": "57%"}, "Tauc gap": {"bar": "missed, with an error in a change of 23%, against a bar of 9% and 39% for predicting no change", "least_change_taken_as_resolved": "26%"}, "mean bond length": {"bar": "missed, with an error in a change of 2.7% among films, against a bar of 2% and 22% for predicting no change", "least_change_taken_as_resolved": "4%"}, "mean coordination number": {"bar": "missed, with an error in a change of 13% (15% among films), against a bar of 10% and 69% for predicting no change", "least_change_taken_as_resolved": "17%"}}}, "known_limit": "In the comparison with measurements, five of nine films with much La or Zr had a calculated κ of 1.6 to 1.8 times the measured one, though two of LaLuO₃ had a third too little. So a rise in κ that comes from adding either may not be real.", "atoms_in_the_cell": {"Hf": 20, "O": 68, "Si": 2, "Zr": 12}, "density_g_per_cm3": 7.754, "youngs_modulus_gpa": 160.892, "mean_coordination": 6.382, "mean_bond_length_angstrom": 2.107, "formation_energy_ev_per_atom": -3.653, "bulk_modulus_gpa": 148.425, "shear_modulus_gpa": 60.975, "failures": [], "structure_from_the_learned_potential": {"cubic_cell_side_angstrom": 10.788, "positions_angstrom": {"Hf": [[1.54, 9.109, 2.872], [9.984, 5.383, 9.549], [1.72, 7.082, 8.076], [1.518, 6.062, 1.139], [4.449, 6.049, 9.598], [1.152, 3.313, 7.724], [4.316, 8.177, 5.506], [9.545, 1.99, 10.514], [4.973, 3.783, 1.22], [6.338, 9.051, 8.205], [9.491, 0.14, 4.388], [1.813, 2.553, 0.497], [7.176, 7.12, 0.146], [7.444, 2.021, 2.256], [4.178, 6.823, 2.602], [9.308, 8.131, 5.723], [1.515, 2.039, 4.511], [8.999, 1.0, 7.531], [3.981, 1.124, 9.293], [6.91, 3.621, 9.46]], "O": [[7.951, 3.761, 3.397], [9.991, 2.901, 7.09], [5.596, 4.773, 8.201], [8.833, 4.09, 10.718], [0.511, 1.075, 0.464], [3.343, 3.147, 6.753], [10.222, 9.274, 3.529], [10.35, 1.96, 4.097], [2.678, 7.768, 1.332], [3.024, 6.133, 5.555], [1.018, 6.502, 9.94], [8.19, 2.111, 8.997], [0.82, 4.103, 1.263], [3.48, 1.552, 4.77], [0.443, 5.325, 7.83], [3.079, 8.177, 3.838], [6.633, 2.845, 0.582], [8.245, 4.87, 8.397], [1.061, 3.873, 5.443], [7.95, 6.09, 1.913], [1.439, 10.559, 4.508], [0.827, 8.989, 8.376], [5.071, 10.432, 4.03], [5.988, 4.937, 5.514], [9.368, 2.436, 1.712], [3.427, 5.02, 0.374], [10.093, 0.385, 9.153], [7.239, 9.2, 10.099], [0.178, 9.007, 1.096], [2.388, 2.428, 9.226], [5.379, 5.131, 2.654], [3.342, 7.727, 9.452], [0.688, 7.175, 2.963], [5.444, 2.318, 9.046], [5.451, 2.369, 2.749], [0.129, 3.278, 9.58], [8.364, 1.566, 5.659], [8.077, 9.594, 5.128], [7.71, 0.505, 3.445], [2.706, 8.597, 6.68], [5.581, 10.359, 1.137], [10.339, 4.859, 3.765], [5.145, 7.509, 0.851], [3.83, 2.053, 0.599], [5.578, 7.275, 4.029], [2.955, 10.201, 1.855], [8.611, 7.213, 4.068], [8.851, 6.962, 9.962], [8.415, 5.269, 5.679], [3.477, 0.58, 7.324], [8.063, 0.56, 0.717], [7.792, 8.745, 1.572], [5.456, 9.532, 6.417], [10.171, 10.187, 6.313], [5.618, 1.764, 6.179], [2.53, 10.452, 10.081], [6.041, 5.15, 10.721], [2.236, 2.075, 2.62], [0.39, 7.273, 5.875], [7.982, 7.765, 7.155], [7.429, 10.615, 7.549], [1.219, 1.465, 6.589], [5.183, 6.982, 6.866], [4.92, 10.016, 9.298], [6.195, 7.141, 9.117], [10.27, 6.164, 1.092], [3.068, 5.474, 8.204], [2.605, 5.541, 2.926]], "Si": [[4.034, 1.723, 6.292], [7.134, 10.025, 0.709]], "Zr": [[9.474, 3.566, 5.253], [4.265, 4.95, 6.543], [9.479, 7.75, 2.252], [7.092, 5.919, 7.168], [6.541, 0.149, 5.343], [7.057, 5.714, 3.894], [1.479, 10.217, 6.661], [4.092, 0.85, 2.778], [0.605, 9.997, 10.196], [1.246, 5.898, 4.539], [9.487, 4.452, 1.95], [3.931, 9.154, 0.198]]}}, "structure_relaxed_by_dft": {"cubic_cell_side_angstrom": 10.755, "positions_angstrom": {"Hf": [[1.55, 9.041, 2.876], [9.981, 5.368, 9.499], [1.782, 7.003, 7.869], [1.527, 6.026, 1.077], [4.462, 6.084, 9.612], [1.162, 3.3, 7.688], [4.418, 8.365, 5.381], [9.497, 1.96, 10.468], [4.956, 3.745, 1.191], [6.39, 9.074, 8.233], [9.368, 0.133, 4.298], [1.784, 2.468, 0.514], [7.181, 7.08, 0.148], [7.394, 2.036, 2.242], [4.168, 6.75, 2.57], [9.279, 8.159, 5.709], [1.49, 1.986, 4.482], [9.071, 1.022, 7.47], [3.971, 1.14, 9.271], [6.922, 3.632, 9.403]], "O": [[7.921, 3.738, 3.372], [9.949, 2.917, 7.065], [5.591, 4.806, 8.158], [8.794, 4.072, 10.669], [0.472, 1.012, 0.454], [3.279, 3.179, 6.754], [10.2, 9.247, 3.524], [10.3, 1.91, 4.053], [2.679, 7.715, 1.345], [2.685, 6.062, 5.913], [1.063, 6.445, 9.869], [8.171, 2.096, 8.936], [0.847, 4.055, 1.278], [3.489, 1.625, 4.746], [0.45, 5.298, 7.755], [3.046, 8.047, 3.857], [6.621, 2.826, 0.556], [8.231, 4.899, 8.356], [1.003, 3.806, 5.38], [7.951, 6.068, 1.889], [1.54, 10.496, 4.486], [0.861, 8.916, 8.286], [4.935, 10.262, 4.188], [5.922, 4.964, 5.463], [9.338, 2.407, 1.7], [3.451, 5.068, 0.452], [10.08, 0.352, 9.102], [7.214, 9.176, 10.132], [0.194, 8.933, 1.092], [2.342, 2.391, 9.206], [5.392, 5.085, 2.623], [3.372, 7.759, 9.397], [0.689, 7.128, 2.933], [5.391, 2.39, 9.015], [5.396, 2.337, 2.72], [0.11, 3.271, 9.545], [8.326, 1.569, 5.618], [7.996, 9.575, 5.098], [7.553, 0.508, 3.443], [2.775, 8.609, 6.58], [5.562, 10.319, 1.237], [10.266, 4.869, 3.749], [5.139, 7.461, 0.797], [3.818, 2.025, 0.574], [5.573, 7.268, 3.964], [2.96, 10.128, 1.863], [8.589, 7.198, 4.07], [8.862, 6.977, 9.936], [8.356, 5.234, 5.656], [3.47, 0.61, 7.289], [8.033, 0.557, 0.742], [7.777, 8.703, 1.62], [5.452, 9.614, 6.536], [10.13, 10.174, 6.223], [5.6, 1.865, 6.174], [2.509, 10.421, 10.057], [6.055, 5.133, 10.682], [2.231, 1.968, 2.589], [0.373, 7.317, 5.857], [7.946, 7.79, 7.134], [7.47, 10.623, 7.521], [1.181, 1.449, 6.565], [5.133, 7.011, 6.728], [4.945, 10.051, 9.328], [6.211, 7.134, 9.047], [10.257, 6.104, 1.038], [3.095, 5.418, 8.303], [2.617, 5.487, 3.017]], "Si": [[4.011, 1.782, 6.282], [7.111, 9.985, 0.79]], "Zr": [[9.427, 3.55, 5.218], [4.231, 4.99, 6.559], [9.475, 7.688, 2.245], [7.049, 5.949, 7.131], [6.53, 0.211, 5.436], [7.039, 5.697, 3.873], [1.505, 10.161, 6.627], [4.084, 0.783, 2.813], [0.601, 9.893, 10.128], [1.214, 5.862, 4.53], [9.478, 4.414, 1.921], [3.922, 9.121, 0.183]]}}, "run_times": ["melt and quench on the learned potential PET-MAD-S 1.6 (with VASP's single points, to correct its pressure), 6 runs (99 to 102 atoms): 5,797 to 8,601 s each on 4 vCPUs (AMD EPYC).", "r²SCAN+rVV10 relaxation in VASP, 6 runs (99 to 102 atoms): 401 to 3,343 s each on 16 vCPUs (AMD EPYC, Intel Xeon).", "r²SCAN response to a field in VASP, 4 runs (99 to 102 atoms): 1,410 to 2,290 s each on 16 vCPUs (AMD EPYC, Intel Xeon).", "r²SCAN+rVV10 force constants in VASP, 4 runs (99 to 102 atoms): 709 to 990 s each on 16 vCPUs (AMD EPYC).", "r²SCAN+rVV10 elastic constants in VASP, 6 runs (99 to 102 atoms): 819 to 1,425 s each on 16 vCPUs (AMD EPYC, Intel Xeon).", "HSE06 levels in VASP, 4 runs (99 to 102 atoms): 185 to 441 s each on 16 vCPUs (AMD EPYC).", "r²SCAN optical spectrum in VASP, 4 runs (99 to 102 atoms): 811 to 1,499 s each on 16 vCPUs (AMD EPYC)."]}